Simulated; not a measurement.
{"formula": "BaAu6Ge4", "space_group": "P1", "property": "electric field gradients and quadrupole couplings", "method": {"name": "r²SCAN", "program": "dft", "known_error": "These runs use's own PAW data, which differ from the ground state's."}, "notes": ["The gradients are for atoms at rest. Vzz is the tensor's principal value of largest size. A coupling is the size of eQVzz/h, for the isotope's tabulated quadrupole moment Q (Stone, IAEA, INDC(NDS)-0833, 2021). A site's number counts its element's sites in the structure's order.", "Spin–orbit coupling is left out, which can move the gradients at and beside Au. In our tests it moved some heavy elements' by next to nothing, and Bi's in Bi₂Se₃ by over half."], "caution": "Some of these results are doubtful; see the notes after them.", "structure": {"cell": {"a": 6.513, "b": 6.4, "c": 6.967, "alpha": 77.09, "beta": 59.1, "gamma": 91.88}, "sites": [["Ba", "1a", 0, 0, 0], ["Au", "1a", 0.0994, 0.6134, 0.5258], ["Au", "1a", 0.14, 0.1262, 0.3851], ["Au", "1a", 0.467, 0.824, 0.0521], ["Au", "1a", 0.4531, 0.9337, 0.5042], ["Au", "1a", 0.3873, 0.5024, 0.7446], ["Au", "1a", 0.8317, 0.4853, 1.0134], ["Ge", "1a", 0.1007, 0.4872, 0.1912], ["Ge", "1a", 0.4683, 0.3483, 0.416], ["Ge", "1a", 0.5543, 0.2567, -0.055], ["Ge", "1a", 0.7494, 0.8423, 0.6333]], "relaxed_in": "r²SCAN", "starting_structure": "a calculated one from the Alexandria database"}, "values": {"sites": {"Ba": {"Vzz_1e21_V_per_m2": 2.22, "asymmetry": 0.91, "isotope": "137Ba", "quadrupole_coupling_size_MHz": 12.7, "highest_NQR_line_MHz": 7.15}, "Au1": {"Vzz_1e21_V_per_m2": -13.1, "asymmetry": 0.61, "Vzz_axis": "at 83° to its shortest bond (to Ge)", "isotope": "197Au", "quadrupole_coupling_size_MHz": 173, "highest_NQR_line_MHz": 91.6}, "Au2": {"Vzz_1e21_V_per_m2": 22.6, "asymmetry": 0.23, "Vzz_axis": "at 78° to its shortest bond (to Ge)", "isotope": "197Au", "quadrupole_coupling_size_MHz": 299, "highest_NQR_line_MHz": 151}, "Au3": {"Vzz_1e21_V_per_m2": 21.7, "asymmetry": 0.82, "Vzz_axis": "at 80° to its shortest bond (to Ge)", "isotope": "197Au", "quadrupole_coupling_size_MHz": 286, "highest_NQR_line_MHz": 158}, "Au4": {"Vzz_1e21_V_per_m2": 37.0, "asymmetry": 0.62, "Vzz_axis": "at 87° to its shortest bond (to Ge)", "isotope": "197Au", "quadrupole_coupling_size_MHz": 489, "highest_NQR_line_MHz": 260}, "Au5": {"Vzz_1e21_V_per_m2": -11.5, "asymmetry": 0.9, "Vzz_axis": "at 14° to its shortest bond (to Ge)", "isotope": "197Au", "quadrupole_coupling_size_MHz": 152, "highest_NQR_line_MHz": 85.9}, "Au6": {"Vzz_1e21_V_per_m2": 29.3, "asymmetry": 0.3, "Vzz_axis": "at 86° to its shortest bond (to Ge)", "isotope": "197Au", "quadrupole_coupling_size_MHz": 388, "highest_NQR_line_MHz": 197}, "Ge1": {"Vzz_1e21_V_per_m2": 9.48, "asymmetry": 0.39, "isotope": "73Ge", "quadrupole_coupling_size_MHz": 44.9, "highest_NQR_line_MHz": 7.39}, "Ge2": {"Vzz_1e21_V_per_m2": 11.7, "asymmetry": 0.21, "isotope": "73Ge", "quadrupole_coupling_size_MHz": 55.4, "highest_NQR_line_MHz": 9.2}, "Ge3": {"Vzz_1e21_V_per_m2": 11.9, "asymmetry": 0.76, "isotope": "73Ge", "quadrupole_coupling_size_MHz": 56.5, "highest_NQR_line_MHz": 8.96}, "Ge4": {"Vzz_1e21_V_per_m2": 8.11, "asymmetry": 0.42, "isotope": "73Ge", "quadrupole_coupling_size_MHz": 38.4, "highest_NQR_line_MHz": 6.31}}}, "ground_state": {"method": "r²SCAN", "program": "dft", "energy_above_hull_meV_per_atom": 102, "magnetic_order": "none"}, "notes_on_the_results": {"notes": ["By Löwdin's projections in the DFT code, Au2's d orbitals hold 9.59 electrons, and dxy + dx²−y² − (dxz + dyz)/2 − dz² is −0.09, with z along the axis of Vzz; Au4's d orbitals hold 9.67 electrons, and dxy + dx²−y² − (dxz + dyz)/2 − dz² is −0.08, with z along the axis of Vzz; Au6's d orbitals hold 9.59 electrons, and dxy + dx²−y² − (dxz + dyz)/2 − dz² is −0.12, with z along the axis of Vzz. These counts move charge from anions to cations, so they compare only between sites with like neighbours, and to about 0.03 electron. A positive imbalance makes Vzz more positive, but uneven p orbitals, which aren't counted, often outweigh it.", "The gradient at Au1, Au2, Au3, Au4, Au5 and Au6 is less sure than the known error says. Those of linear gold(I) were 11 to 38% too small, and those of square-planar gold(III) up to 1.9 mm/s off, most of all where the measured one is near zero.", "At Ba, Ge1, Ge2, Ge3 and Ge4, a coarser mesh of k-points may change the gradient by up to a quarter, or by 0.04 × 10²¹ V/m² where it is small.", "Where the asymmetry is near 1, Vzz's sign and axis say little.", "The remaining notes are on the crystal's structure and ground state.", "The crystal's relaxation moved far from the starting structure."]}, "run_times": {"this_property": ["r²SCAN single point with electric field gradients (11 atoms, 810 k-points): 79 s on 16 vCPUs (Intel Xeon).", "r²SCAN single point with electric field gradients on a coarser k-mesh as a check (11 atoms, 392 k-points): 84 s on 4 vCPUs (Intel Xeon).", "r²SCAN single point (11 atoms, 392 k-points): 45 s on 16 vCPUs (AMD EPYC).", "Together these used 39 vCPU-minutes."]}}